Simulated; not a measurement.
{"formula": "NbSiSb", "space_group": "P4/nmm", "property": "orbital make-up of the electronic states", "method": {"name": "r²SCAN, with Löwdin's projections of the states", "program": "our DFT code", "known_error": "In our tests on 61 crystals, our DFT code and VASP agreed within 0.05 eV on a centre and 1 point on a share nine times in ten, but another choice of orbitals often changes a share by 10 to 60% of itself, and typically moves a centre by 0.1 eV, or by 0.3 for an early metal's d and 0.7 for a metal's p."}, "notes": ["Our DFT code projects the states on free atoms' orbitals, made orthogonal by Löwdin's method, and our own script averages over energy, so counts and shares are approximate.", "A shell's centre is the mean energy of the middle 80% of its filled states, over all its element's atoms, and its marks are the means around their 10% and 90% points. Its count includes its share of the bonds, so a formally empty shell has one too.", "Energies are from the Fermi level, and states are counted down to −17 eV. A shell may have gaps between its marks, so its centre is a mean and needn't be a level. Weight in a distant band can pull a mark far out, and the centre too.", "Densities of states are of both spins, and are converged to about 5%, except beside narrow peaks and in dips. Those at the Fermi level are averaged over about 0.1 eV, so beside a steep edge they take in its tail.", "The rest of the states lies in shells that aren't named, such as most elements' outer s, or in no orbital, as between the atoms. Most metals' empty p shells aren't projected on, so their neighbours' counts and shares take in part of that weight.", "These states are calculated without spin–orbit coupling, which would split Sb 5p."], "values": {"filled_shells": {"Nb 4d": {"electrons_per_atom": 4.6, "centre_eV": -2.82, "lower_mark_eV": -7.3, "upper_mark_eV": -0.9}, "Si 3p": {"electrons_per_atom": 2.7, "centre_eV": -4.18, "lower_mark_eV": null, "upper_mark_eV": -1.9}, "Sb 5s": {"electrons_per_atom": 1.5, "centre_eV": -10.06, "lower_mark_eV": -12.2, "upper_mark_eV": -5.9}, "Sb 5p": {"electrons_per_atom": 3.2, "centre_eV": -3.8, "lower_mark_eV": -7.4, "upper_mark_eV": -1.8}}, "states_at_the_fermi_level_per_eV_per_atom": 0.16, "mean_states_per_eV_per_atom_in_ranges_from_the_fermi_level": {"−1.5 to 0 eV": 0.29, "−0.3 to 0 eV": 0.18, "0 to 0.3 eV": 0.17, "0 to 1.5 eV": 0.4}, "shares_at_the_fermi_level_percent": {"Nb 4d": 74, "Sb 5p": 13, "Si 3p": 7, "Sb 5s": 1, "the rest": 5}, "states_at_the_fermi_level_per_eV_per_atom_of_its_element": {"Nb 4d": 0.35, "Si 3p": 0.035, "Sb 5s": 0.005, "Sb 5p": 0.061}}, "structure": {"origin_choice": 2, "cell": {"a": 3.655, "c": 8.214}, "sites": [["Nb", "2c", 0.25, 0.25, 0.2391], ["Si", "2a", 0.75, 0.25, 0], ["Sb", "2c", 0.25, 0.25, 0.6164]], "relaxed_in": "r²SCAN", "starting_structure": "a calculated one from the Materials Cloud three-dimensional crystals database, as copied in the data set Massive Atomic Diversity"}, "ground_state": {"method": "r²SCAN", "program": "our DFT code", "energy_above_hull_meV_per_atom": 0, "magnetic_order": "none"}, "notes_on_the_results": {"notes": ["Part of Si 3p lies far down, among the s bands, which pull its lower mark down to −9.1 eV, so that isn't given as a value.", "Within 1.5 eV of the Fermi level the density of states, per eV and atom and averaged over about 0.1 eV, is highest (0.73) at the upper end of that range. Within 1.5 eV of the Fermi level it is lowest (0.15) at +0.05 eV."]}, "run_times": {"this_property": ["Our DFT code, r²SCAN single point with density of states (6 atoms, 500 k-points, 2,592-point k-mesh for the density of states): 24 s on 4 vCPUs (AMD EPYC)."]}}